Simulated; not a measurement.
{"formula": "Ce2CrIrP2O2", "space_group": "P-4m2", "property": "magnetic ground state among collinear orders", "method": {"name": "r²SCAN", "program": "dft", "known_error": "On compounds of Ce, Yb and the actinides in our tests, it told rightly whether a magnet has a net moment or is an antiferromagnet in 29 of 41, and gave moments to 30 of 43 that have no magnetic order. Its competing phases and elements may have used any of our builds. Put on one zero, their energies agreed within 0.13 meV per atom in nine of ten, but about one magnetic run in fifty ended in another state."}, "notes": ["The moments are spins alone, and a site's is that within a sphere whose radius is about 0.4 of its atom's shortest bond.", "A label such as O2 counts that element's sites, in the structure's order.", "The values with spin–orbit coupling rest on a further run, with no atom moved and the spins started along c. All the others leave it out. A small change in Ce's spin doesn't show that the coupling matters little.", "The polarisation is averaged over about 0.1 eV.", "Moments that are too large can reverse the polarisation's sign, as they do in iron.", "r²SCAN leaves the 4f electron of trivalent Ce at the Fermi level, which can make an insulator a metal. A partly filled 4f shell has several states in r²SCAN, and a calculation can end in one that is up to 0.1 eV per atom above the lowest.", "In our tests r²SCAN made most magnetic metals' net moments too large, a few by over half. A weak moment can be several times too large, and even a large one may not be real.", "The moment on Ce is the spin alone, without the orbital moment, which opposes the spin and is usually larger."], "caution": "Some of these results are doubtful; see the notes after them.", "values": {"magnetic_order": "ferromagnetic", "kind_of_order_is_decided_in_this_method": true, "net_moment_μB_per_formula_unit": 3.72, "magnetisation_T": 0.33, "site_moments_μB": {"Ce": 0.61, "Cr": 2.46, "Ir": -0.12, "P": -0.1, "O2": -0.03}, "spin_polarisation_at_fermi_level_percent": 74, "with_spin_orbit": {"sizes_of_spin_moments_μB": {"Ce": 0.57, "Cr": 2.47}, "net_spin_moment_μB_per_formula_unit": 3.66}, "without_it_on_the_same_k_points": {"sizes_of_spin_moments_μB": {"Ce": 0.6, "Cr": 2.45}, "net_spin_moment_μB_per_formula_unit": 3.7}, "list_of_orders": [{"order": "parallel spins", "energy_meV_per_magnetic_atom": 0}, {"order": "spins opposed in none of the Cr–Cr pairs at 3.95 Å, all of the Ce–Ce pairs at 3.74 Å and none at 6.52 Å", "energy_meV_per_magnetic_atom": 4.7}, {"order": "spins opposed in none of the Cr–Cr pairs at 3.95 Å, all of the Ce–Ce pairs at 3.74 Å and all at 6.52 Å", "energy_meV_per_magnetic_atom": 7.1}, {"order": "spins opposed in all of the Cr–Cr pairs at 3.95 Å, half of the Ce–Ce pairs at 3.74 Å and half at 6.52 Å", "energy_meV_per_magnetic_atom": 76}]}, "structure": {"cell": {"a": 3.933, "c": 8.377}, "sites": [["Ce", "2g", 0, 0.5, 0.3511], ["Cr", "1a", 0, 0, 0], ["Ir", "1b", 0.5, 0.5, 0], ["P", "2g", 0, 0.5, 0.8431], ["O", "1c", 0.5, 0.5, 0.5], ["O", "1d", 0, 0, 0.5]], "relaxed_in": "r²SCAN", "starting_structure": "a calculated one from the Open Quantum Materials Database"}, "ground_state": {"method": "r²SCAN", "program": "dft", "energy_above_hull_meV_per_atom": 0}, "notes_on_the_results": {"notes": ["By their coarse meshes of k-points, the list's energies can be several meV off.", "No state is clearly lower than this one, of those found from nine collinear starts. The list's distances and energies, per Ce or Cr atom, are from rougher runs with fewer k-points, on the structure relaxed from parallel spins. With the two compared states relaxed and with the full k-points, the best other state lies 5.1 meV per Ce or Cr atom higher. The list leaves out further states, from +69 up."]}}